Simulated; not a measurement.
{"formula": "Mn4Pd7Au", "space_group": "P-1", "property": "orbital make-up of the electronic states", "method": {"name": "r²SCAN, with Löwdin's projections of the states", "program": "our DFT code", "known_error": "In our tests on 61 crystals, our DFT code and VASP agreed within 0.05 eV on a centre and 1 point on a share nine times in ten, but another choice of orbitals often changes a share by 10 to 60% of itself, and typically moves a centre by 0.1 eV, or by 0.3 for an early metal's d and 0.7 for a metal's p."}, "notes": ["Our DFT code projects the states on free atoms' orbitals, made orthogonal by Löwdin's method, and our own script averages over energy, so counts and shares are approximate.", "A shell's centre is the mean energy of the middle 80% of its filled states, over all its element's atoms, and its marks are the means around their 10% and 90% points. Its count includes its share of the bonds, so a formally empty shell has one too.", "Energies are from the Fermi level, and states are counted down to −12 eV. A shell may have gaps between its marks, so its centre is a mean and needn't be a level. Weight in a distant band can pull a mark far out, and the centre too.", "Densities of states are of both spins, and are converged to about 5%, except beside narrow peaks and in dips. Those at the Fermi level are averaged over about 0.1 eV, so beside a steep edge they take in its tail.", "These states are calculated without spin–orbit coupling, which would split Au 5d.", "The remaining notes are on the crystal's structure and ground state.", "r²SCAN can give a metal moments that are too large, or that the real one lacks, and can choose the wrong order.", "r²SCAN's large moments on Mn made several metals' volumes over 5% too large in our tests."], "caution": "Some of these results are doubtful; see the notes after them.", "values": {"filled_shells": {"Mn 3d": {"electrons_per_atom": 5.4, "centre_eV": -3.36, "lower_mark_eV": -4.8, "upper_mark_eV": -1.5}, "Pd 4d": {"electrons_per_atom": 9.4, "centre_eV": -2.82, "lower_mark_eV": -4.9, "upper_mark_eV": -1.0}, "Au 5d": {"electrons_per_atom": 9.7, "centre_eV": -4.65, "lower_mark_eV": -5.8, "upper_mark_eV": -2.0}}, "states_at_the_fermi_level_per_eV_per_atom": 0.44, "mean_states_per_eV_per_atom_in_ranges_from_the_fermi_level": {"−1.5 to 0 eV": 1.0, "−0.3 to 0 eV": 0.42, "0 to 0.3 eV": 0.35, "0 to 1.5 eV": 0.42}, "shares_at_the_fermi_level_percent": {"Pd 4d": 36, "Mn 3d": 20, "Au 5d": 3, "the rest": 42}, "states_at_the_fermi_level_per_eV_per_atom_of_its_element": {"Mn 3d": 0.26, "Pd 4d": 0.27, "Au 5d": 0.14}}, "structure": {"cell": {"a": 4.872, "b": 5.512, "c": 7.251, "alpha": 78.75, "beta": 71.95, "gamma": 89.85}, "sites": [["Mn", "2i", 0.1779, 0.9248, 0.3276], ["Mn", "2i", 0.3296, 0.3346, 0.6687], ["Pd", "1a", 0, 0, 0], ["Pd", "2i", 0.1735, 0.4145, 0.344], ["Pd", "2i", 0.3262, 0.8386, 0.6579], ["Pd", "2i", 0.5008, 0.7507, 0.0031], ["Au", "1c", 0, 0.5, 0]], "relaxed_in": "r²SCAN", "starting_structure": "a calculated one from the Alexandria database"}, "ground_state": {"method": "r²SCAN", "program": "our DFT code", "energy_above_hull_meV_per_atom": 63, "magnetic_order": "antiferromagnetic"}, "notes_on_the_results": {"notes": ["Within 1.5 eV of the Fermi level the density of states, per eV and atom and averaged over about 0.1 eV, is highest (1.51) at −1.10 eV. Within 1.5 eV of the Fermi level it is lowest (0.30) at +0.30 eV.", "The rest of the states lies in shells that aren't named, such as most elements' outer s, or in no orbital, as between the atoms. At the Fermi level it is so large that the named shells are a poor description. Most metals' empty p shells aren't projected on, so their neighbours' counts and shares take in part of that weight."]}, "run_times": {"this_property": ["Our DFT code, r²SCAN single point with density of states (24 atoms, 147 k-points, 840-point k-mesh for the density of states, spin-polarised): 17 min on 16 vCPUs (Intel Xeon)."]}}